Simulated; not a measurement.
{"formula": "Ti6RhIr", "space_group": "Cmmm", "property": "magnetic ordering temperature, exchange couplings and magnons", "method": {"name": "r²SCAN linear response, with a classical Monte Carlo", "program": "The DFT code and UppASD 6.0.2"}, "notes": ["The spins are turned slightly, with all the electrons free to relax, and the energy is mapped on E = −Σ J e·e over pairs of unit vectors, so a positive J favours parallel spins.", "The model leaves out anisotropy, which can hold a collinear order against a small gain.", "The Curie–Weiss temperature is much rougher than an ordering temperature, and can have the wrong sign where couplings compete.", "A coupling's neighbours are the number of such pairs that an atom of its first site has, on average.", "An element's sites are numbered as they come in the structure.", "The values leave out spin–orbit coupling.", "The remaining notes are on the crystal's structure and ground state.", "r²SCAN can give a metal moments that are too large, or that the real one lacks, and can choose the wrong order."], "caution": "Some of these results are doubtful; see the notes after them.", "values": {"neel_temperature_K": null, "mean_field_temperature_K": null, "curie_weiss_temperature_K": -251, "model_keeps_the_order": false, "magnon_bandwidth_meV": null, "mean_spins_with_what_they_induce_μB": {"Ti3": 2.46}, "chief_couplings": [{"pair": "Ti3–Ti3", "distance_Å": 3.12, "neighbours": 2, "spins": "opposed", "J_meV": -38.0}, {"pair": "Ti3–Ti3", "distance_Å": 4.45, "neighbours": 2, "spins": "parallel", "J_meV": 16.4}, {"pair": "Ti3–Ti3", "distance_Å": 4.5, "neighbours": 1, "spins": "opposed", "J_meV": 7.6}, {"pair": "Ti3–Ti3", "distance_Å": 4.55, "neighbours": 1, "spins": "opposed", "J_meV": 10.4}, {"pair": "Ti3–Ti3", "distance_Å": 6.33, "neighbours": 2, "spins": "opposed", "J_meV": -8.7}, {"pair": "Ti3–Ti3", "distance_Å": 6.36, "neighbours": 2, "spins": "opposed", "J_meV": -8.7}, {"pair": "Ti3–Ti3", "distance_Å": 7.07, "neighbours": 8, "spins": "parallel", "J_meV": -2.6}]}, "structure": {"cell": {"a": 6.234, "b": 9.043, "c": 4.448}, "sites": [["Ti", "4e", 0.25, 0.25, 0], ["Ti", "4h", 0.2504, 0, 0.5], ["Ti", "4j", 0, 0.2514, 0.5], ["Rh", "2a", 0, 0, 0], ["Ir", "2b", 0.5, 0, 0]], "relaxed_in": "r²SCAN", "starting_structure": "a calculated one from the Alexandria database"}, "ground_state": {"method": "r²SCAN", "program": "dft", "energy_above_hull_meV_per_atom": 49, "magnetic_order": "antiferromagnetic"}, "notes_on_the_results": {"notes": ["In this calculation it is a metal.", "All of one atom's couplings add up to: Ti3 +108 meV. In such a sum each counts as positive where it favours this order. The model fades them out between 12 and 24 Å, and each sum is of the faded ones, though the chief couplings are given whole. In the model, parallel spins lie 86 meV per spin above this order, with the structure held.", "Cooled in UppASD, the model ends in another collinear order, 11 meV per spin below this order. That gain is 17.0% of the cooled state's energy. In that state the Ti3–Ti3 pairs at 6.33 Å that are opposed in this order have a mean cosine of +1.00, and the Ti3–Ti3 pairs at 7.07 Å that are parallel in this order have a mean cosine of −1.00.", "In a classical Monte Carlo (UppASD) the cooled state orders at 325 K, against 503 K in mean field. Since that state isn't the collinear order that was calculated, neither of its temperatures is given as a value. Couplings from small turns may not hold so far from the calculated order, so they suggest only that turning some spins would lower it.", "The response is on a k-mesh of 756 points, with a smearing of 0.1 eV.", "A metal's distant couplings converge slowly. In our test on 142 metals of up to 16 atoms, by the force theorem, a k-mesh 1.5 times as fine, with the couplings faded out by 36 Å, changed the mean-field temperature by a median 1%. It changed those stiffnesses and magnon speeds that we would give as values by a median 3%, and one in ten by over 14%, and it reversed the order's stability against small turns in 9 of the metals."]}, "run_times": {"this_property": ["r²SCAN single point (8 atoms, 120 k-points, spin-polarised, light settings): 21 s on 4 vCPUs (Intel Xeon).", "r²SCAN single point with exchange couplings (8 atoms, 756 k-points, spin-polarised): 18 min on 16 vCPUs (Intel Xeon).", "UppASD, classical Heisenberg Monte Carlo temperature scan with the model's ground state (2 spins and 926 couplings per cell, supercells of some thousands of spins): 8.9 min on 2 vCPUs (Intel Xeon).", "Together these used 5.2 vCPU-hours."]}}